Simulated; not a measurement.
{"formula": "La3O3(PO4)", "space_group": "C2/m", "property": "refractive index and optical absorption", "method": {"name": "r²SCAN by independent particles, moved to HSE06's gap, without excitons, local fields, phonons or spin–orbit coupling", "program": "dft", "known_error": "In our tests on 54 crystals with direct gaps over 1.2 eV, it missed the refractive index measured below the gap by 3% on average, while Abbe numbers were about a quarter too high, and absorption near the edge was often only half the measured."}, "notes": ["r²SCAN misplaces the f levels of La, so the transitions from or to them are unreliable.", "The remaining notes are on the crystal's structure and ground state.", "The gap in r²SCAN is typically 20 to 30% too narrow, by our tests."], "structure": {"cell": {"a": 13.199, "b": 13.64, "c": 12.447, "beta": 108.94}, "sites": [["La", "4g", 0, 0.1826, 0], ["La", "8j", 0.0026, 0.1702, 0.3121], ["La", "8j", 0.1529, 0.33, 0.554], ["La", "8j", 0.1762, 0.3454, 0.2263], ["La", "8j", 0.181, 0.3452, 0.8915], ["P", "4i", 0.1655, 0, 0.2598], ["P", "4i", 0.1688, 0, 0.8813], ["P", "4i", 0.4946, 0, 0.6812], ["O", "4h", 0, 0.2178, 0.5], ["O", "4i", 0.0746, 0, 0.3148], ["O", "4i", 0.1828, 0, 0.7621], ["O", "4i", 0.2726, 0, 0.3602], ["O", "4i", 0.2819, 0, 0.9722], ["O", "4i", 0.384, 0, 0.7015], ["O", "4i", 0.4153, 0, 0.203], ["O", "8j", 0.0005, 0.4065, 0.615], ["O", "8j", 0.0007, 0.2805, 0.1631], ["O", "8j", 0.1088, 0.0932, 0.8952], ["O", "8j", 0.1556, 0.0934, 0.1874], ["O", "8j", 0.164, 0.2458, 0.7234], ["O", "8j", 0.1685, 0.27, 0.0554], ["O", "8j", 0.1719, 0.2516, 0.3871]], "relaxed_in": "r²SCAN", "starting_structure": "a calculated one from the Materials Project"}, "values": {"refractive_index_at_long_wavelengths": 1.83, "electronic_permittivity": 3.36, "refractive_index_at_589_nm": 1.86, "refractive_index_at_589_nm_by_polarisation": {"along b": 1.83, "at 45° from a": 1.87, "at 26° from c": 1.87}, "birefringence_at_long_wavelengths": 0.038, "birefringence_at_589_nm": 0.04, "abbe_number": 48, "onset_of_direct_absorption_at_1_per_μm_eV": 5.87, "onset_above_band_gap_eV": 0.3, "onset_of_direct_absorption_at_10_per_μm_eV": 6.77, "direct_absorption_at_589_nm_per_μm": 0, "efficiency_of_an_ideal_solar_cell_0.5_μm_thick_by_direct_absorption_percent": 0.0}, "ground_state": {"method": "r²SCAN", "program": "dft", "energy_above_hull_meV_per_atom": 0, "magnetic_order": "none"}, "notes_on_the_results": {"notes": ["Every transition is moved up by 1.05 eV, which makes the least direct gap 5.57 eV, as in HSE06. That is also its band gap.", "The transition across r²SCAN's least direct gap, at Γ, is forbidden or nearly so: its Kane energy 2|p|²/m is under 0.01 eV. The first transition at that point whose mean Kane energy is 1 eV or more lies 1.30 eV higher.", "Some polarisation reaches 1 per μm at 5.82 eV, and at 6.12 eV all of them do, a spread of 0.30 eV. The first polarisation lies nearly perpendicular to the bc plane and the last along b, 90° apart.", "Up to 13 eV, the mean ε₂, smoothed by 0.1 eV, has a peak of 5.7 at 10.7 eV.", "The onsets share the error of HSE06's gap. In our tests on crystals other than halides to which it gave 4 to 6 eV, HSE06 missed 14 measured band gaps by 0.4 eV on average, nearly always too narrow, and 28 edges of absorption by as much, either way.", "The remaining notes are on the crystal's structure and ground state.", "The crystal's relaxation began in space group Cm with 66 atoms in the primitive cell, and ended within 0.03 Å of the higher symmetry of space group C2/m."]}, "run_times": {"this_property": ["HSE06 single point with band energies (66 atoms, 9 k-points, bands at 5 k-points): 2.4 min on 32 vCPUs (Intel Xeon).", "r²SCAN single point with independent-particle optics (66 atoms, 18 k-points, 671 bands, k·p interpolation between the k-points): 3.9 min on 16 vCPUs (AMD EPYC).", "r²SCAN single point with independent-particle optics (66 atoms, 18 k-points, 1 k-point for the optics, 348 empty bands): 76 s on 16 vCPUs (AMD EPYC).", "Together these used 2.6 vCPU-hours."]}}